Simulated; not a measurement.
{"formula": "MgCdTe2", "space_group": "P3m1", "property": "electronic permittivity and Born charges", "method": {"name": "HSE06 perturbation theory, with the ions held, on the structure from r²SCAN+rVV10", "program": "dft", "known_error": "In our tests of HSE06 on 19 crystals without moments, the electronic permittivity was typically 2% from the measured one, and at worst 35% too low."}, "notes": ["The indices and the reflectance, at normal incidence, hold well below the gap and above the vibrations, and the polarisability is by Clausius and Mossotti's relation. A single permittivity is a mean over directions, and the single index and the reflectance follow from the mean electronic permittivity. The principal indices are listed lowest first, and the birefringence is their spread.", "Tensors have x along a and y in the plane of a and b, and a Born tensor is that of the atom at its site's listed position, with a row for each direction of the field. An element's sites are numbered in the structure's order.", "The structure's stability wasn't tested in HSE06.", "The values leave out spin–orbit coupling.", "The remaining notes are on the crystal's structure and ground state.", "The gap in r²SCAN+rVV10 is typically 20 to 30% too narrow, by our tests.", "With spin–orbit coupling a gap in r²SCAN+rVV10 is usually too narrow, so it needn't be nearer the real one than the gap without."], "caution": "The crystal's structure or ground state is in some doubt; see the notes after the results.", "values": {"electronic_permittivity": 7.55, "refractive_index": 2.75, "principal_refractive_indices": [2.706, 2.706, 2.829], "birefringence": 0.123, "reflectance_below_the_gap": 0.217, "electronic_polarisability_Å3_per_formula_unit": 20.2, "electronic_permittivity_tensor": [[7.32, 0, 0], [0, 7.32, 0], [0, 0, 8.0]], "born_charges_e": [{"site": "Mg", "mean": 2.62, "tensor": [[2.77, 0, 0], [0, 2.77, 0], [0, 0, 2.31]]}, {"site": "Cd", "mean": 2.37, "tensor": [[2.26, 0, 0], [0, 2.26, 0], [0, 0, 2.59]]}, {"site": "Te1", "mean": -2.05, "tensor": [[-1.84, 0, 0], [0, -1.84, 0], [0, 0, -2.49]]}, {"site": "Te2", "mean": -2.93, "tensor": [[-3.2, 0, 0], [0, -3.2, 0], [0, 0, -2.41]]}]}, "structure": {"cell": {"a": 4.405, "c": 7.344}, "sites": [["Mg", "1a", 0, 0, 0], ["Cd", "1b", "1/3", "2/3", 0.4666], ["Te", "1b", "1/3", "2/3", 0.841], ["Te", "1c", "2/3", "1/3", 0.2866]], "relaxed_in": "r²SCAN+rVV10", "starting_structure": "a calculated one from the Alexandria database"}, "ground_state": {"method": "r²SCAN+rVV10", "program": "dft", "energy_above_hull_meV_per_atom": 77, "magnetic_order": "none"}, "notes_on_the_results": {"notes": ["The remaining notes are on the crystal's structure and ground state.", "In a separate calculation of its elastic constants at 0 K, a strain lowered the structure's energy, so it came out mechanically unstable. These values are for it undistorted.", "Another structure of this formula, one from the Materials Project in space group R3m, lies 75 meV per atom below the crystal."]}, "run_times": {"this_property": ["HSE06 single point (4 atoms, 48 k-points): 9 s on 16 vCPUs (AMD EPYC).", "HSE06 DFPT permittivity and Born charges with their ground state (4 atoms, 48 k-points, 600-point k-mesh for the field's response in a reduced basis, 1,568-point k-mesh for the sum of the electric susceptibility, 18-point k-mesh for the exact exchange in that response): 4.5 min on 32 vCPUs (Intel Xeon).", "Together these used 2.4 vCPU-hours."]}}